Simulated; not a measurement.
{"material": "ZrZn on CdSe(10-10)", "family": "metallic compounds on III–V and II–VI semiconductors", "design": {"semiconductor": "CdSe", "face": "(10-10)", "contact": "ZrZn"}, "name": "ZrZn on CdSe(10-10)", "semiconductor": "CdSe", "semiconductor_face": "(10-10)", "contact": "ZrZn", "contact_structure": "relaxed from COD 1540230", "contact_space_group": "Pm-3m", "spin": "none, so any magnetic order is left out", "terminating_element": null, "segregated_element": null, "method": "Periodic cells of alternating semiconductor and contact, each with two interfaces and its own orientation of the contact, which takes the strain. The learned potential PET-MAD chose each cell's endings and arrangement. Our DFT code then relaxed all but the semiconductor's middle in r²SCAN (PAW, 480 eV). A barrier joins r²SCAN's Fermi level to the bulk's HSE06 band edges through the electrostatic potential in that middle, with spin–orbit coupling in the valence edge. It and the interface energy are means of the cell's two interfaces. The interface energy is against the bulk semiconductor and the strained contact, whose strain energy is the learned potential's, at the chemical potentials given, which are in the middle of any range that is left free, and against the pure element for any added atoms. That with no reservoir has each cell at the potentials that favour it least, of those that the two crystals allow. A relaxation has settled once its forces are under 0.12 eV/Å and the next step promises under 0.03 eV, or once they are under 0.35 eV/Å and two steps have gained under 0.03 eV.", "check_against_measurements": {"summary": "This method failed its comparison with measurements on such contacts. Against 47 published barriers of cleanly laid contacts on III–V crystals, nearly all pure metals and two on an antimony-covered face, it was 0.30 eV off (root mean square), and 0.19 eV too low on average. The difference between two contacts on one crystal was 0.22 eV off, which is worse than the 0.17 eV of predicting none, though the difference between two semiconductors under one metal did beat that. These compounds, the ordered alloys and interface energies are unchecked. So these values are this method's, and aren't known to be a real contact's.", "properties": {}}, "notes": ["every interface is clean and at 0 K; the search lets the outer 3 to 4 Å of each crystal mix, which for a reactive metal can take up most or all of the contact, as that may be only 11 Å thick", "the search is short and can miss the lowest arrangement, and the barriers have no image lowering or band bending", "the k-mesh is shifted to leave out the zone's centre, so states at a band's very edge aren't sampled; a negative barrier means that the Fermi level lies in the band, and its size is rough", "VASP supplied the band edges' small steps from the k-mesh to the true extrema, and the spin–orbit shift", "the comparison with measurements above has no II–VI crystal; in a separate one, electron barriers on ZnS, ZnTe and CdTe were nearly 0.4 eV too low"], "caution": "Some of these results are doubtful; see the notes after them.", "electron_barrier_eV": -0.04, "hole_barrier_eV": 1.45, "hse06_band_gap_eV": 1.41, "interface_energy_J_per_m2": -0.31, "interface_energy_with_no_reservoir_J_per_m2": 0.35, "values_are": "means over the cells", "cells_without_a_result": 0, "barrier_standard_error_eV": 0.1, "barrier_standard_error_is": "from the difference between a cell's two interfaces", "chemical_potentials_against_the_elements_eV": {"Cd": -0.76, "Se": -0.76, "Zr": -0.33, "Zn": -0.33}, "cells": [{"contact_face": "(100)", "contact_strains_percent": [6.7, -1.9], "area_angstrom2": 92.4, "formula": "Cd38Se44Zn32Zr40", "electron_barrier_eV": -0.06, "hole_barrier_eV": 1.47, "interface_energy_J_per_m2": -0.27, "depth_of_the_deepest_atom_whose_bonding_differs_from_the_bulks_angstrom": 3.7, "k_mesh": [4, 2, 1], "largest_force_eV_per_angstrom": 0.11, "relaxation_settled": true, "thickest_mixed_layer_angstrom": 0.0, "contact_atoms": 72, "contact_atoms_over_3.6_angstrom_from_the_semiconductors": 43, "structure_from_the_learned_potential": {"lattice_angstrom": [[0.0, 7.089, 0.0], [-13.038, 0.0, 0.0], [2.793, 2.919, 39.803]], "species": ["Zr", "Zr", "Zr", "Zr", "Zr", "Zr", "Zr", "Zr", "Zn", "Zn", "Zn", "Zn", "Zn", "Zn", "Zn", "Zn", "Zr", "Zr", "Zr", "Zr", "Zr", "Zr", "Zr", "Zr", "Se", "Se", "Se", "Se", "Se", "Se", "Cd", "Cd", "Cd", "Cd", "Se", "Se", "Cd", "Se", "Cd", "Cd", "Se", "Cd", "Se", "Cd", "Se", "Cd", "Se", "Cd", "Se", "Cd", "Se", "Cd", "Se", "Cd", "Se", "Cd", "Se", "Cd", "Se", "Cd", "Se", "Cd", "Se", "Cd", "Se", "Cd", "Se", "Cd", "Se", "Cd", "Se", "Cd", "Se", "Cd", "Se", "Cd", "Se", "Cd", "Se", "Cd", "Se", "Cd", "Se", "Cd", "Se", "Cd", "Se", "Cd", "Se", "Cd", "Se", "Se", "Cd", "Cd", "Cd", "Se", "Cd", "Cd", "Cd", "Se", "Se", "Se", "Se", "Se", "Se", "Se", "Zr", "Zr", "Zr", "Zr", "Zr", "Zr", "Zr", "Zr", "Zn", "Zn", "Zn", "Zn", "Zn", "Zn", "Zn", "Zn", "Zr", "Zr", "Zr", "Zr", "Zr", "Zr", "Zr", "Zr", "Zn", "Zn", "Zn", "Zn", "Zn", "Zn", "Zn", "Zn", "Zr", "Zr", "Zr", "Zr", "Zr", "Zr", "Zr", "Zr", "Zn", "Zn", "Zn", "Zn", "Zn", "Zn", "Zn", "Zn"], "cartesian_positions_angstrom": [[-12.584, 5.257, -16.123], [-12.575, 1.694, -16.118], [-9.337, 1.728, -16.058], [-9.319, 5.227, -16.063], [-2.788, 1.68, -16.04], [-2.803, 5.269, -16.033], [-6.063, 1.702, -15.971], [-6.051, 5.247, -15.96], [-1.133, 3.465, -14.652], [-10.96, -0.055, -14.626], [-11.0, 3.473, -14.52], [-1.114, -0.044, -14.496], [-7.781, -0.052, -14.497], [-7.764, 3.454, -14.475], [-4.35, 3.447, -14.469], [-4.374, -0.037, -14.452], [-12.556, 5.301, -12.924], [-2.581, 5.237, -12.838], [-12.53, 1.698, -12.853], [-9.547, 5.294, -12.836], [-6.079, 5.245, -12.788], [-2.551, 1.712, -12.75], [-9.554, 1.642, -12.754], [-6.084, 1.68, -12.718], [-7.86, 3.485, -11.724], [-4.311, -0.098, -11.683], [-4.343, 3.479, -11.681], [-7.783, 6.98, -11.616], [-0.932, 3.543, -11.422], [-11.182, 6.956, -11.159], [-11.039, 3.415, -10.649], [-1.136, 0.012, -10.608], [-6.135, 2.414, -9.634], [-6.506, 0.018, -8.328], [-10.911, 4.256, -8.17], [-2.211, 4.33, -8.297], [-10.892, 6.902, -8.19], [-6.505, 4.476, -8.035], [-2.166, 6.908, -7.934], [-8.692, 3.489, -6.868], [-8.74, 0.81, -6.989], [-4.235, 3.582, -6.856], [-4.33, 0.878, -6.9], [-13.194, 3.557, -6.89], [-12.981, 0.863, -6.931], [-4.346, 7.088, -4.391], [-4.346, 4.424, -4.391], [-13.038, 7.088, -4.391], [-13.038, 4.424, -4.391], [-8.692, 7.088, -4.391], [-8.692, 4.424, -4.391], [-6.519, 3.544, -3.136], [-6.519, 0.879, -3.136], [-2.173, 3.544, -3.136], [-2.173, 0.879, -3.136], [-10.865, 3.544, -3.136], [-10.865, 0.879, -3.136], [-2.173, 7.088, -0.627], [-2.173, 4.424, -0.627], [-10.865, 7.088, -0.627], [-10.865, 4.424, -0.627], [-6.519, 7.088, -0.627], [-6.519, 4.424, -0.627], [-4.346, 3.544, 0.627], [-4.346, 0.879, 0.627], [-13.038, 3.544, 0.627], [-13.038, 0.879, 0.627], [-8.692, 3.544, 0.627], [-8.692, 0.879, 0.627], [-13.038, 7.088, 3.136], [-13.038, 4.424, 3.136], [-8.692, 7.088, 3.136], [-8.692, 4.424, 3.136], [-4.346, 7.088, 3.136], [-4.346, 4.424, 3.136], [-2.173, 3.544, 4.391], [-2.173, 0.879, 4.391], [-10.865, 3.544, 4.391], [-10.865, 0.879, 4.391], [-6.519, 3.544, 4.391], [-6.519, 0.879, 4.391], [-10.969, 7.139, 6.908], [-10.927, 4.461, 6.855], [-6.417, 7.131, 6.918], [-6.385, 4.446, 6.859], [-2.272, 7.148, 6.92], [-2.172, 4.432, 6.918], [-8.634, 3.569, 7.848], [-8.711, 0.925, 8.075], [-0.064, 3.672, 8.298], [-0.081, 0.928, 8.296], [-4.349, 0.838, 8.412], [-4.301, 3.503, 8.373], [-4.353, 5.597, 10.118], [-0.396, 6.105, 10.124], [-8.682, 4.705, 10.275], [-11.279, 4.339, 10.383], [-8.725, 0.434, 10.685], [-8.182, 2.848, 12.088], [-1.644, 6.394, 12.59], [-5.002, 6.374, 12.709], [-5.033, 2.859, 12.709], [-11.352, 6.393, 12.712], [-11.376, 2.874, 12.763], [-1.65, 2.844, 12.912], [-8.143, 6.24, 13.336], [-3.348, 1.023, 13.975], [-3.313, 4.668, 14.008], [-13.006, 1.017, 14.002], [-13.057, 4.689, 14.068], [-9.755, 1.116, 14.074], [-6.517, 1.098, 14.165], [-6.44, 4.55, 14.311], [-9.899, 4.583, 14.326], [-1.667, 2.809, 15.766], [-8.165, 2.832, 15.796], [-1.682, 6.43, 15.794], [-4.895, 6.412, 15.925], [-11.51, 2.786, 15.91], [-11.405, 6.441, 15.926], [-4.79, 2.808, 15.922], [-8.162, 6.4, 15.975], [-0.038, 4.626, 17.315], [-3.236, 4.623, 17.332], [-0.065, 1.055, 17.378], [-3.241, 1.059, 17.394], [-9.79, 1.118, 17.381], [-6.504, 1.112, 17.395], [-6.501, 4.584, 17.434], [-9.812, 4.584, 17.437], [-1.653, 2.854, 18.993], [-11.492, 2.833, 18.971], [-8.143, 2.835, 19.013], [-4.821, 2.845, 18.992], [-1.658, 6.38, 18.986], [-11.448, 6.407, 18.94], [-8.146, 6.407, 18.975], [-4.857, 6.392, 18.966], [-13.079, 1.064, 20.584], [-9.805, 1.074, 20.54], [-6.488, 1.072, 20.565], [-3.252, 1.069, 20.624], [-13.06, 4.633, 20.544], [-9.798, 4.621, 20.546], [-6.503, 4.623, 20.568], [-3.261, 4.626, 20.59], [-1.656, 2.866, 22.18], [-11.447, 2.853, 22.12], [-8.127, 2.845, 22.13], [-4.877, 2.857, 22.2], [-1.642, 6.378, 22.212], [-11.448, 6.391, 22.156], [-8.153, 6.4, 22.118], [-4.863, 6.387, 22.187]]}, "structure_relaxed_in_r2scan": {"lattice_angstrom": [[0.0, 7.089, 0.0], [-13.038, 0.0, 0.0], [2.887, 2.856, 39.887]], "species": ["Zr", "Zr", "Zr", "Zr", "Zr", "Zr", "Zr", "Zr", "Zn", "Zn", "Zn", "Zn", "Zn", "Zn", "Zn", "Zn", "Zr", "Zr", "Zr", "Zr", "Zr", "Zr", "Zr", "Zr", "Se", "Se", "Se", "Se", "Se", "Se", "Cd", "Cd", "Cd", "Cd", "Se", "Se", "Cd", "Se", "Cd", "Cd", "Se", "Cd", "Se", "Cd", "Se", "Cd", "Se", "Cd", "Se", "Cd", "Se", "Cd", "Se", "Cd", "Se", "Cd", "Se", "Cd", "Se", "Cd", "Se", "Cd", "Se", "Cd", "Se", "Cd", "Se", "Cd", "Se", "Cd", "Se", "Cd", "Se", "Cd", "Se", "Cd", "Se", "Cd", "Se", "Cd", "Se", "Cd", "Se", "Cd", "Se", "Cd", "Se", "Cd", "Se", "Cd", "Se", "Se", "Cd", "Cd", "Cd", "Se", "Cd", "Cd", "Cd", "Se", "Se", "Se", "Se", "Se", "Se", "Se", "Zr", "Zr", "Zr", "Zr", "Zr", "Zr", "Zr", "Zr", "Zn", "Zn", "Zn", "Zn", "Zn", "Zn", "Zn", "Zn", "Zr", "Zr", "Zr", "Zr", "Zr", "Zr", "Zr", "Zr", "Zn", "Zn", "Zn", "Zn", "Zn", "Zn", "Zn", "Zn", "Zr", "Zr", "Zr", "Zr", "Zr", "Zr", "Zr", "Zr", "Zn", "Zn", "Zn", "Zn", "Zn", "Zn", "Zn", "Zn"], "cartesian_positions_angstrom": [[-12.639, 5.281, -16.211], [-12.621, 1.73, -16.175], [-9.43, 1.761, -16.176], [-9.41, 5.262, -16.161], [-2.834, 1.711, -16.101], [-2.859, 5.29, -16.088], [-6.174, 1.747, -16.058], [-6.157, 5.261, -16.032], [-1.132, 3.47, -14.699], [-11.024, 0.008, -14.665], [-11.068, 3.464, -14.54], [-1.146, 0.011, -14.559], [-7.894, -0.004, -14.608], [-7.898, 3.462, -14.578], [-4.441, 3.462, -14.599], [-4.486, 0.002, -14.605], [-12.571, 5.383, -13.044], [-2.726, 5.277, -12.982], [-12.55, 1.699, -12.759], [-9.609, 5.333, -12.951], [-6.168, 5.269, -12.908], [-2.652, 1.746, -12.828], [-9.676, 1.651, -12.749], [-6.168, 1.729, -12.833], [-7.96, 3.512, -11.773], [-4.375, -0.061, -11.813], [-4.446, 3.522, -11.749], [-7.836, 7.011, -11.742], [-1.032, 3.632, -11.665], [-11.212, 6.898, -11.11], [-11.066, 3.384, -10.634], [-1.228, 0.017, -10.667], [-6.181, 2.3, -9.68], [-6.484, 0.021, -8.187], [-10.884, 4.275, -8.162], [-2.18, 4.331, -8.344], [-10.914, 6.923, -8.205], [-6.496, 4.471, -8.116], [-2.147, 6.928, -7.967], [-8.651, 3.502, -6.882], [-8.763, 0.823, -6.96], [-4.244, 3.626, -6.899], [-4.278, 0.916, -6.865], [-13.173, 3.571, -6.907], [-12.981, 0.883, -6.908], [-4.346, 7.088, -4.391], [-4.346, 4.424, -4.391], [-13.038, 7.088, -4.391], [-13.038, 4.424, -4.391], [-8.692, 7.088, -4.391], [-8.692, 4.424, -4.391], [-6.519, 3.544, -3.136], [-6.519, 0.879, -3.136], [-2.173, 3.544, -3.136], [-2.173, 0.879, -3.136], [-10.865, 3.544, -3.136], [-10.865, 0.879, -3.136], [-2.173, 7.088, -0.627], [-2.173, 4.424, -0.627], [-10.865, 7.088, -0.627], [-10.865, 4.424, -0.627], [-6.519, 7.088, -0.627], [-6.519, 4.424, -0.627], [-4.346, 3.544, 0.627], [-4.346, 0.879, 0.627], [-13.038, 3.544, 0.627], [-13.038, 0.879, 0.627], [-8.692, 3.544, 0.627], [-8.692, 0.879, 0.627], [-13.038, 7.088, 3.136], [-13.038, 4.424, 3.136], [-8.692, 7.088, 3.136], [-8.692, 4.424, 3.136], [-4.346, 7.088, 3.136], [-4.346, 4.424, 3.136], [-2.173, 3.544, 4.391], [-2.173, 0.879, 4.391], [-10.865, 3.544, 4.391], [-10.865, 0.879, 4.391], [-6.519, 3.544, 4.391], [-6.519, 0.879, 4.391], [-10.975, 7.132, 6.911], [-10.954, 4.458, 6.84], [-6.438, 7.148, 6.944], [-6.43, 4.466, 6.878], [-2.261, 7.2, 6.935], [-2.187, 4.457, 6.878], [-8.681, 3.597, 7.908], [-8.729, 0.942, 8.062], [-0.07, 3.54, 8.204], [-0.053, 0.861, 8.335], [-4.365, 0.864, 8.417], [-4.326, 3.529, 8.322], [-3.969, 5.621, 10.144], [-0.94, 5.853, 9.938], [-8.924, 4.718, 10.316], [-11.549, 4.425, 10.461], [-8.982, 0.475, 10.691], [-8.177, 2.838, 12.071], [-1.627, 6.37, 12.624], [-4.946, 6.341, 12.844], [-5.018, 2.81, 12.91], [-11.38, 6.337, 12.906], [-11.324, 2.856, 12.93], [-1.644, 2.788, 12.774], [-8.118, 6.155, 13.275], [-3.268, 1.004, 14.008], [-3.219, 4.612, 14.034], [-13.053, 1.021, 14.03], [-13.124, 4.612, 14.047], [-9.685, 1.053, 13.999], [-6.558, 1.048, 14.195], [-6.438, 4.536, 14.369], [-9.857, 4.574, 14.428], [-1.643, 2.761, 15.855], [-8.165, 2.8, 15.867], [-1.638, 6.413, 15.797], [-4.829, 6.401, 15.942], [-11.48, 2.726, 15.92], [-11.462, 6.441, 15.905], [-4.773, 2.753, 15.938], [-8.132, 6.361, 16.015], [-0.01, 4.589, 17.31], [-3.207, 4.59, 17.336], [-0.059, 1.043, 17.455], [-3.205, 1.031, 17.465], [-9.792, 1.057, 17.355], [-6.472, 1.066, 17.411], [-6.481, 4.56, 17.443], [-9.833, 4.578, 17.477], [-1.628, 2.848, 19.039], [-11.476, 2.785, 19.004], [-8.151, 2.777, 18.975], [-4.789, 2.817, 19.018], [-1.618, 6.324, 19.019], [-11.454, 6.392, 18.994], [-8.141, 6.396, 18.985], [-4.83, 6.352, 18.996], [-13.073, 1.037, 20.663], [-9.8, 1.053, 20.54], [-6.464, 1.048, 20.558], [-3.216, 1.032, 20.674], [-13.015, 4.594, 20.56], [-9.775, 4.583, 20.547], [-6.524, 4.576, 20.533], [-3.248, 4.601, 20.595], [-1.634, 2.862, 22.222], [-11.404, 2.829, 22.157], [-8.125, 2.805, 22.121], [-4.872, 2.832, 22.177], [-1.612, 6.313, 22.235], [-11.397, 6.346, 22.164], [-8.145, 6.372, 22.097], [-4.886, 6.341, 22.156]]}}, {"contact_face": "(111)", "contact_strains_percent": [6.8, 0.6], "area_angstrom2": 61.6, "formula": "Cd22Se28Zn18Zr22", "electron_barrier_eV": 0.01, "hole_barrier_eV": 1.4, "interface_energy_J_per_m2": -0.47, "rough_electron_barriers_at_the_semiconductors_upper_and_lower_faces_from_the_field_in_its_middle_eV": [0.17, -0.14], "depth_of_the_deepest_atom_whose_bonding_differs_from_the_bulks_angstrom": 4.2, "k_mesh": [4, 4, 1], "largest_force_eV_per_angstrom": 0.086, "relaxation_settled": true, "thickest_mixed_layer_angstrom": 1.0, "contact_atoms": 40, "contact_atoms_over_3.6_angstrom_from_the_semiconductors": 21, "structure_from_the_learned_potential": {"lattice_angstrom": [[4.346, 7.089, 0.0], [-4.346, 7.089, 0.0], [2.262, -0.409, 35.502]], "species": ["Zn", "Zn", "Zn", "Zr", "Zr", "Zr", "Zn", "Zn", "Zn", "Zr", "Zr", "Zr", "Cd", "Se", "Se", "Zr", "Se", "Se", "Se", "Se", "Cd", "Cd", "Cd", "Se", "Cd", "Se", "Cd", "Se", "Cd", "Se", "Cd", "Se", "Cd", "Se", "Cd", "Se", "Cd", "Se", "Cd", "Se", "Cd", "Se", "Cd", "Se", "Cd", "Se", "Cd", "Se", "Cd", "Se", "Cd", "Se", "Cd", "Se", "Cd", "Se", "Se", "Cd", "Se", "Se", "Cd", "Se", "Se", "Zr", "Zr", "Zr", "Zn", "Zn", "Zn", "Zr", "Zr", "Zr", "Zn", "Zn", "Zn", "Zr", "Zr", "Zr", "Zn", "Zn", "Zn", "Zr", "Zr", "Zr", "Zn", "Zn", "Zn", "Zr", "Zr", "Zr"], "cartesian_positions_angstrom": [[2.765, 5.824, -15.484], [-1.647, 3.369, -15.332], [-1.447, 8.154, -15.142], [-0.082, 1.074, -14.636], [0.017, 5.651, -14.379], [-0.067, 10.671, -14.315], [1.536, 8.304, -14.008], [1.584, 3.146, -13.595], [-2.84, 6.062, -13.578], [2.743, 6.15, -12.604], [-1.568, 3.151, -12.367], [-0.277, 8.159, -12.078], [-3.704, 8.14, -11.858], [0.189, 11.153, -11.602], [0.049, 5.393, -11.602], [2.01, 3.648, -10.821], [2.091, 8.1, -10.705], [-1.908, 8.27, -9.981], [2.151, 4.524, -8.269], [-2.167, 4.263, -8.36], [2.128, 7.204, -8.095], [-2.189, 6.743, -7.707], [-0.069, 3.604, -6.916], [-0.014, 0.905, -6.886], [0.053, 10.714, -6.938], [-0.033, 8.02, -6.845], [0.0, 14.177, -4.391], [0.0, 11.513, -4.391], [0.0, 7.088, -4.391], [0.0, 4.424, -4.391], [-2.173, 10.633, -3.136], [-2.173, 7.968, -3.136], [2.173, 10.633, -3.136], [2.173, 7.968, -3.136], [-2.173, 7.088, -0.627], [-2.173, 4.424, -0.627], [2.173, 7.088, -0.627], [2.173, 4.424, -0.627], [0.0, 10.633, 0.627], [0.0, 7.968, 0.627], [0.0, 3.544, 0.627], [0.0, 0.879, 0.627], [0.0, 7.088, 3.136], [0.0, 4.424, 3.136], [0.0, 14.177, 3.136], [0.0, 11.513, 3.136], [2.173, 10.633, 4.391], [2.173, 7.968, 4.391], [-2.173, 10.633, 4.391], [-2.173, 7.968, 4.391], [2.097, 7.107, 6.891], [2.241, 4.44, 6.903], [-2.208, 7.067, 6.885], [-2.115, 4.423, 6.918], [0.06, 10.403, 7.883], [-0.041, 1.035, 7.952], [-0.071, 7.82, 8.269], [0.094, 3.761, 8.352], [1.792, 5.691, 10.456], [1.757, 9.738, 10.487], [4.014, 7.668, 10.467], [-1.799, 5.769, 10.852], [-1.782, 9.657, 10.868], [0.08, 7.688, 11.308], [-0.079, 3.594, 11.454], [-0.072, 11.806, 11.479], [-2.873, 7.722, 12.508], [1.499, 5.48, 12.911], [1.527, 9.916, 12.938], [-1.365, 5.466, 13.587], [3.261, 7.667, 13.479], [-1.352, 9.953, 13.591], [0.418, 7.708, 14.276], [0.187, 3.07, 14.36], [0.206, 12.311, 14.356], [1.791, 5.339, 15.557], [1.821, 10.044, 15.583], [-2.585, 7.711, 15.363], [-1.025, 10.062, 16.341], [3.304, 7.695, 16.196], [-1.033, 5.348, 16.36], [0.444, 7.707, 17.295], [0.483, 12.435, 17.204], [0.491, 2.967, 17.266], [2.001, 5.307, 18.318], [1.998, 10.135, 18.361], [-2.366, 7.68, 18.14], [-0.811, 10.066, 19.107], [3.429, 7.703, 18.893], [-0.776, 5.368, 19.146]]}, "structure_relaxed_in_r2scan": {"lattice_angstrom": [[4.346, 7.089, 0.0], [-4.346, 7.089, 0.0], [2.16, -0.464, 35.586]], "species": ["Zn", "Zn", "Zn", "Zr", "Zr", "Zr", "Zn", "Zn", "Zn", "Zr", "Zr", "Zr", "Cd", "Se", "Se", "Zr", "Se", "Se", "Se", "Se", "Cd", "Cd", "Cd", "Se", "Cd", "Se", "Cd", "Se", "Cd", "Se", "Cd", "Se", "Cd", "Se", "Cd", "Se", "Cd", "Se", "Cd", "Se", "Cd", "Se", "Cd", "Se", "Cd", "Se", "Cd", "Se", "Cd", "Se", "Cd", "Se", "Cd", "Se", "Cd", "Se", "Se", "Cd", "Se", "Se", "Cd", "Se", "Se", "Zr", "Zr", "Zr", "Zn", "Zn", "Zn", "Zr", "Zr", "Zr", "Zn", "Zn", "Zn", "Zr", "Zr", "Zr", "Zn", "Zn", "Zn", "Zr", "Zr", "Zr", "Zn", "Zn", "Zn", "Zr", "Zr", "Zr"], "cartesian_positions_angstrom": [[2.721, 5.86, -15.535], [-1.657, 3.367, -15.397], [-1.436, 8.176, -15.119], [-0.107, 1.056, -14.698], [-0.008, 5.679, -14.415], [-0.094, 10.675, -14.322], [1.486, 8.269, -14.085], [1.58, 3.086, -13.588], [-2.86, 6.089, -13.556], [2.692, 6.174, -12.659], [-1.61, 3.087, -12.467], [-0.267, 8.169, -12.094], [-3.744, 8.129, -11.877], [0.223, 11.192, -11.64], [0.066, 5.368, -11.676], [2.046, 3.627, -10.841], [2.139, 8.082, -10.682], [-1.924, 8.256, -10.01], [2.154, 4.506, -8.264], [-2.169, 4.277, -8.336], [2.14, 7.174, -8.098], [-2.191, 6.763, -7.721], [-0.064, 3.608, -6.924], [-0.012, 0.915, -6.871], [0.047, 10.707, -6.942], [-0.023, 8.018, -6.845], [0.0, 14.177, -4.391], [0.0, 11.513, -4.391], [0.0, 7.088, -4.391], [0.0, 4.424, -4.391], [-2.173, 10.633, -3.136], [-2.173, 7.968, -3.136], [2.173, 10.633, -3.136], [2.173, 7.968, -3.136], [-2.173, 7.088, -0.627], [-2.173, 4.424, -0.627], [2.173, 7.088, -0.627], [2.173, 4.424, -0.627], [0.0, 10.633, 0.627], [0.0, 7.968, 0.627], [0.0, 3.544, 0.627], [0.0, 0.879, 0.627], [0.0, 7.088, 3.136], [0.0, 4.424, 3.136], [0.0, 14.177, 3.136], [0.0, 11.513, 3.136], [2.173, 10.633, 4.391], [2.173, 7.968, 4.391], [-2.173, 10.633, 4.391], [-2.173, 7.968, 4.391], [2.141, 7.039, 6.899], [2.195, 4.391, 6.924], [-2.145, 7.014, 6.88], [-2.082, 4.383, 6.894], [0.066, 10.35, 7.725], [0.015, 1.043, 7.793], [-0.018, 7.796, 8.293], [0.07, 3.768, 8.523], [2.174, 6.075, 10.804], [1.733, 9.831, 10.471], [4.326, 7.79, 10.32], [-1.753, 5.85, 10.823], [-1.792, 9.809, 10.92], [0.082, 7.786, 11.307], [-0.189, 3.549, 11.507], [0.107, 11.802, 11.543], [-2.886, 7.889, 12.55], [1.254, 5.444, 12.991], [1.583, 9.797, 12.934], [-1.458, 5.554, 13.547], [3.22, 7.46, 13.303], [-1.294, 10.008, 13.617], [0.431, 7.695, 14.363], [0.133, 3.048, 14.348], [0.206, 12.312, 14.432], [1.777, 5.305, 15.603], [1.825, 10.031, 15.604], [-2.564, 7.771, 15.369], [-1.008, 10.061, 16.393], [3.296, 7.686, 16.105], [-1.057, 5.359, 16.346], [0.418, 7.672, 17.368], [0.464, 12.451, 17.229], [0.464, 2.967, 17.282], [1.973, 5.279, 18.372], [1.917, 10.132, 18.398], [-2.397, 7.669, 18.145], [-0.891, 10.015, 19.174], [3.372, 7.731, 18.856], [-0.864, 5.328, 19.195]]}}, {"contact_face": "(210)", "contact_strains_percent": [-1.9, -4.6], "area_angstrom2": 92.4, "formula": "Cd36Se43Zn32Zr36", "electron_barrier_eV": -0.07, "hole_barrier_eV": 1.48, "interface_energy_J_per_m2": -0.18, "rough_electron_barriers_at_the_semiconductors_upper_and_lower_faces_from_the_field_in_its_middle_eV": [-0.34, 0.2], "depth_of_the_deepest_atom_whose_bonding_differs_from_the_bulks_angstrom": 3.5, "k_mesh": [4, 2, 1], "largest_force_eV_per_angstrom": 0.058, "relaxation_settled": true, "thickest_mixed_layer_angstrom": 0.0, "contact_atoms": 68, "contact_atoms_over_3.6_angstrom_from_the_semiconductors": 38, "structure_from_the_learned_potential": {"lattice_angstrom": [[0.0, 7.089, 0.0], [-13.038, 0.0, 0.0], [-2.242, 3.132, 37.555]], "species": ["Zr", "Zr", "Zr", "Zr", "Zn", "Zn", "Zn", "Zn", "Zr", "Zr", "Zr", "Zr", "Zn", "Zn", "Zn", "Zn", "Zr", "Zr", "Zr", "Zr", "Se", "Se", "Cd", "Cd", "Se", "Se", "Se", "Se", "Cd", "Cd", "Se", "Se", "Cd", "Cd", "Se", "Cd", "Se", "Cd", "Se", "Cd", "Se", "Cd", "Se", "Cd", "Se", "Cd", "Se", "Cd", "Se", "Cd", "Se", "Cd", "Se", "Cd", "Se", "Cd", "Se", "Cd", "Se", "Cd", "Se", "Cd", "Se", "Cd", "Se", "Cd", "Se", "Cd", "Se", "Cd", "Se", "Cd", "Se", "Cd", "Se", "Cd", "Se", "Cd", "Se", "Cd", "Se", "Cd", "Se", "Cd", "Cd", "Se", "Se", "Cd", "Se", "Cd", "Se", "Cd", "Se", "Se", "Cd", "Se", "Se", "Se", "Se", "Zr", "Zr", "Zr", "Zr", "Zn", "Zn", "Zn", "Zn", "Zr", "Zr", "Zr", "Zr", "Zn", "Zn", "Zn", "Zn", "Zr", "Zr", "Zr", "Zr", "Zn", "Zn", "Zn", "Zn", "Zr", "Zr", "Zr", "Zr", "Zn", "Zn", "Zn", "Zn", "Zr", "Zr", "Zr", "Zr", "Zn", "Zn", "Zn", "Zn", "Zr", "Zr", "Zr", "Zr", "Zn", "Zn", "Zn", "Zn"], "cartesian_positions_angstrom": [[-13.034, 5.976, -15.546], [-6.521, 5.92, -15.48], [-3.246, 5.977, -15.467], [-9.789, 5.978, -15.473], [-8.119, 1.037, -14.701], [-4.926, 1.032, -14.697], [-1.545, 1.133, -14.596], [-11.486, 1.134, -14.598], [-3.18, 3.38, -13.992], [-9.858, 3.382, -13.989], [-6.518, 3.19, -13.932], [-13.037, 3.421, -13.806], [-7.969, 5.599, -13.174], [-5.064, 5.599, -13.176], [-1.52, 5.691, -13.178], [-11.52, 5.69, -13.177], [-9.712, 0.658, -12.318], [-3.327, 0.668, -12.319], [-13.034, 0.849, -12.136], [-6.519, 0.765, -11.874], [-8.316, 2.922, -11.802], [-4.727, 2.931, -11.803], [-1.578, 3.899, -11.078], [-11.463, 3.899, -11.079], [-4.709, 6.232, -10.74], [-8.331, 6.226, -10.741], [-11.248, 1.173, -10.252], [-1.792, 1.169, -10.256], [-6.516, 2.723, -9.522], [-6.523, 0.1, -8.523], [-10.916, 4.407, -8.396], [-2.123, 4.404, -8.397], [-2.177, 6.982, -7.902], [-10.867, 6.984, -7.899], [-6.521, 4.594, -7.795], [-8.838, 3.54, -6.895], [-8.655, 0.882, -6.907], [-4.201, 3.538, -6.896], [-4.391, 0.879, -6.91], [-13.037, 3.618, -6.959], [-13.043, 0.933, -6.815], [-4.346, 7.088, -4.391], [-4.346, 4.424, -4.391], [-13.038, 7.088, -4.391], [-13.038, 4.424, -4.391], [-8.692, 7.088, -4.391], [-8.692, 4.424, -4.391], [-6.519, 3.544, -3.136], [-6.519, 0.879, -3.136], [-2.173, 3.544, -3.136], [-2.173, 0.879, -3.136], [-10.865, 3.544, -3.136], [-10.865, 0.879, -3.136], [-2.173, 7.088, -0.627], [-2.173, 4.424, -0.627], [-10.865, 7.088, -0.627], [-10.865, 4.424, -0.627], [-6.519, 7.088, -0.627], [-6.519, 4.424, -0.627], [-4.346, 3.544, 0.627], [-4.346, 0.879, 0.627], [-13.038, 3.544, 0.627], [-13.038, 0.879, 0.627], [-8.692, 3.544, 0.627], [-8.692, 0.879, 0.627], [-13.038, 7.088, 3.136], [-13.038, 4.424, 3.136], [-8.692, 7.088, 3.136], [-8.692, 4.424, 3.136], [-4.346, 7.088, 3.136], [-4.346, 4.424, 3.136], [-2.173, 3.544, 4.391], [-2.173, 0.879, 4.391], [-10.865, 3.544, 4.391], [-10.865, 0.879, 4.391], [-6.519, 3.544, 4.391], [-6.519, 0.879, 4.391], [-10.753, 7.082, 6.856], [-10.723, 4.382, 6.998], [-6.702, 7.106, 6.858], [-6.471, 4.427, 6.89], [-2.26, 7.066, 6.887], [-2.178, 4.413, 6.89], [-12.987, 3.461, 7.974], [-8.526, 3.346, 8.171], [-13.024, 0.836, 8.006], [-4.482, 0.928, 8.102], [-4.32, 3.579, 8.213], [-8.743, 0.724, 8.444], [-5.53, 6.992, 10.288], [-7.37, 4.711, 10.452], [-12.4, 6.884, 10.32], [-0.451, 4.464, 10.436], [-3.889, 4.843, 10.631], [-9.696, 6.171, 10.749], [-10.396, 1.738, 11.973], [-7.127, 1.405, 11.996], [-3.862, 1.469, 12.067], [-0.598, 1.421, 12.144], [-5.546, 3.595, 12.376], [-2.223, 3.626, 12.394], [-8.727, 3.733, 12.565], [-12.037, 3.744, 12.522], [-10.404, 5.846, 13.457], [-3.89, 5.86, 13.478], [-7.03, 5.878, 13.522], [-0.652, 5.91, 13.535], [-8.756, 1.109, 14.189], [-5.51, 1.154, 14.262], [-11.97, 1.172, 14.258], [-2.259, 1.144, 14.302], [-3.892, 3.415, 14.929], [-7.132, 3.38, 14.967], [-0.609, 3.404, 14.972], [-10.354, 3.412, 15.018], [-12.001, 5.608, 15.768], [-8.746, 5.616, 15.784], [-2.255, 5.58, 15.768], [-5.494, 5.581, 15.781], [-10.368, 0.73, 16.602], [-0.585, 0.724, 16.59], [-3.901, 0.708, 16.611], [-7.126, 0.728, 16.598], [-12.016, 2.944, 17.349], [-2.25, 2.952, 17.33], [-5.494, 2.942, 17.356], [-8.743, 2.944, 17.344], [-10.398, 5.147, 18.157], [-0.596, 5.142, 18.149], [-3.883, 5.143, 18.168], [-7.111, 5.15, 18.161], [-12.015, 0.253, 18.943], [-2.235, 0.263, 18.883], [-5.499, 0.252, 18.957], [-8.755, 0.27, 18.941], [-10.4, 2.469, 19.702], [-0.608, 2.484, 19.684], [-3.87, 2.481, 19.693], [-7.117, 2.469, 19.712], [-12.03, 4.665, 20.544], [-2.236, 4.685, 20.504], [-5.486, 4.663, 20.554], [-8.759, 4.649, 20.47], [-10.388, 6.867, 21.281], [-0.659, 6.895, 21.254], [-3.816, 6.894, 21.257], [-7.137, 6.867, 21.286]]}, "structure_relaxed_in_r2scan": {"lattice_angstrom": [[0.0, 7.089, 0.0], [-13.038, 0.0, 0.0], [-2.236, 2.887, 37.552]], "species": ["Zr", "Zr", "Zr", "Zr", "Zn", "Zn", "Zn", "Zn", "Zr", "Zr", "Zr", "Zr", "Zn", "Zn", "Zn", "Zn", "Zr", "Zr", "Zr", "Zr", "Se", "Se", "Cd", "Cd", "Se", "Se", "Se", "Se", "Cd", "Cd", "Se", "Se", "Cd", "Cd", "Se", "Cd", "Se", "Cd", "Se", "Cd", "Se", "Cd", "Se", "Cd", "Se", "Cd", "Se", "Cd", "Se", "Cd", "Se", "Cd", "Se", "Cd", "Se", "Cd", "Se", "Cd", "Se", "Cd", "Se", "Cd", "Se", "Cd", "Se", "Cd", "Se", "Cd", "Se", "Cd", "Se", "Cd", "Se", "Cd", "Se", "Cd", "Se", "Cd", "Se", "Cd", "Se", "Cd", "Se", "Cd", "Cd", "Se", "Se", "Cd", "Se", "Cd", "Se", "Cd", "Se", "Se", "Cd", "Se", "Se", "Se", "Se", "Zr", "Zr", "Zr", "Zr", "Zn", "Zn", "Zn", "Zn", "Zr", "Zr", "Zr", "Zr", "Zn", "Zn", "Zn", "Zn", "Zr", "Zr", "Zr", "Zr", "Zn", "Zn", "Zn", "Zn", "Zr", "Zr", "Zr", "Zr", "Zn", "Zn", "Zn", "Zn", "Zr", "Zr", "Zr", "Zr", "Zn", "Zn", "Zn", "Zn", "Zr", "Zr", "Zr", "Zr", "Zn", "Zn", "Zn", "Zn"], "cartesian_positions_angstrom": [[-13.035, 6.104, -15.551], [-6.523, 6.013, -15.565], [-3.232, 6.09, -15.492], [-9.806, 6.088, -15.507], [-8.072, 1.091, -14.673], [-4.974, 1.09, -14.67], [-1.56, 1.224, -14.538], [-11.472, 1.224, -14.543], [-3.199, 3.467, -13.993], [-9.835, 3.465, -13.996], [-6.522, 3.298, -13.916], [-13.035, 3.516, -13.771], [-7.978, 5.739, -13.257], [-5.069, 5.737, -13.255], [-1.545, 5.745, -13.228], [-11.484, 5.745, -13.232], [-9.708, 0.717, -12.288], [-3.329, 0.713, -12.291], [-13.037, 0.944, -12.183], [-6.521, 0.76, -11.888], [-8.298, 2.943, -11.805], [-4.741, 2.939, -11.809], [-1.564, 3.765, -11.121], [-11.467, 3.767, -11.123], [-4.708, 6.211, -10.783], [-8.334, 6.212, -10.783], [-11.282, 0.994, -10.241], [-1.756, 0.988, -10.244], [-6.518, 2.68, -9.507], [-6.52, 0.039, -8.591], [-10.914, 4.325, -8.405], [-2.124, 4.324, -8.405], [-2.19, 6.894, -7.862], [-10.85, 6.895, -7.861], [-6.519, 4.557, -7.766], [-8.839, 3.5, -6.897], [-8.639, 0.843, -6.91], [-4.199, 3.5, -6.897], [-4.4, 0.842, -6.91], [-13.038, 3.569, -6.958], [-13.039, 0.883, -6.818], [-4.346, 7.088, -4.391], [-4.346, 4.424, -4.391], [-13.038, 7.088, -4.391], [-13.038, 4.424, -4.391], [-8.692, 7.088, -4.391], [-8.692, 4.424, -4.391], [-6.519, 3.544, -3.136], [-6.519, 0.879, -3.136], [-2.173, 3.544, -3.136], [-2.173, 0.879, -3.136], [-10.865, 3.544, -3.136], [-10.865, 0.879, -3.136], [-2.173, 7.088, -0.627], [-2.173, 4.424, -0.627], [-10.865, 7.088, -0.627], [-10.865, 4.424, -0.627], [-6.519, 7.088, -0.627], [-6.519, 4.424, -0.627], [-4.346, 3.544, 0.627], [-4.346, 0.879, 0.627], [-13.038, 3.544, 0.627], [-13.038, 0.879, 0.627], [-8.692, 3.544, 0.627], [-8.692, 0.879, 0.627], [-13.038, 7.088, 3.136], [-13.038, 4.424, 3.136], [-8.692, 7.088, 3.136], [-8.692, 4.424, 3.136], [-4.346, 7.088, 3.136], [-4.346, 4.424, 3.136], [-2.173, 3.544, 4.391], [-2.173, 0.879, 4.391], [-10.865, 3.544, 4.391], [-10.865, 0.879, 4.391], [-6.519, 3.544, 4.391], [-6.519, 0.879, 4.391], [-10.712, 7.136, 6.888], [-10.705, 4.438, 6.974], [-6.712, 7.169, 6.877], [-6.433, 4.492, 6.875], [-2.312, 7.099, 6.903], [-2.182, 4.451, 6.89], [-12.975, 3.582, 8.01], [-8.493, 3.406, 8.136], [-13.05, 0.954, 7.864], [-4.492, 0.975, 8.121], [-4.312, 3.625, 8.252], [-8.714, 0.81, 8.438], [-5.625, 6.982, 10.277], [-7.405, 4.736, 10.498], [-12.427, 7.024, 10.182], [-0.422, 4.566, 10.494], [-3.894, 4.92, 10.671], [-9.916, 6.009, 10.942], [-10.384, 1.632, 12.002], [-7.123, 1.392, 11.995], [-3.855, 1.516, 12.065], [-0.579, 1.441, 12.116], [-5.567, 3.605, 12.339], [-2.189, 3.626, 12.339], [-8.749, 3.67, 12.602], [-11.986, 3.688, 12.548], [-10.384, 5.754, 13.607], [-3.863, 5.734, 13.514], [-7.078, 5.788, 13.583], [-0.64, 5.798, 13.596], [-8.759, 1.032, 14.183], [-5.503, 1.105, 14.224], [-11.986, 1.11, 14.255], [-2.25, 1.067, 14.251], [-3.862, 3.397, 14.889], [-7.117, 3.353, 14.941], [-0.644, 3.38, 14.942], [-10.358, 3.402, 15.014], [-12.028, 5.629, 15.847], [-8.727, 5.636, 15.896], [-2.264, 5.61, 15.843], [-5.472, 5.602, 15.809], [-10.381, 0.765, 16.603], [-0.616, 0.77, 16.594], [-3.899, 0.753, 16.599], [-7.085, 0.768, 16.597], [-12.032, 2.959, 17.353], [-2.265, 2.98, 17.332], [-5.476, 2.979, 17.351], [-8.728, 2.958, 17.347], [-10.425, 5.112, 18.223], [-0.603, 5.104, 18.249], [-3.895, 5.124, 18.26], [-7.061, 5.127, 18.228], [-12.023, 0.228, 18.952], [-2.238, 0.235, 18.895], [-5.491, 0.247, 18.962], [-8.751, 0.238, 18.922], [-10.409, 2.43, 19.665], [-0.629, 2.455, 19.665], [-3.852, 2.459, 19.682], [-7.097, 2.437, 19.68], [-12.034, 4.575, 20.585], [-2.237, 4.611, 20.576], [-5.478, 4.58, 20.602], [-8.755, 4.578, 20.472], [-10.372, 6.771, 21.265], [-0.66, 6.792, 21.255], [-3.808, 6.797, 21.258], [-7.142, 6.774, 21.276]]}}], "notes_on_the_results": {"notes": ["in cells 1, 2 and 3 the two interfaces together are rich in the semiconductor's anions, as the search could choose among a face's endings and add atoms; a real contact with fewer to draw on could have another barrier", "at electron barriers under 0.16 eV the Fermi level is inside r²SCAN's own conduction band, whose electrons may hold the barrier up", "a negative interface energy may mean that the two crystals gain by reacting, or may come from where a free chemical potential was put in its range. The barrier is that of the arrangements found, and another search could give a different one", "the search could add or remove atoms at the chemical potentials given, as if from a reservoir, and the interface energy includes what that gained; had the two crystals been their only source, with pure elements left over, the same cells would give 0.35 J/m², or less if those elements reacted in turn", "the calculated gap is 0.2 to 0.4 eV narrower than the measured one"]}, "run_times": ["structure search with the learned potential PET-MAD, 3 runs (90 to 154 atoms): 623 to 1,103 s each on 16 vCPUs (AMD EPYC).", "r²SCAN relaxation in our DFT code, 3 runs (90 to 154 atoms): 104 to 647 s each on 16 vCPUs (AMD EPYC).", "r²SCAN single point in our DFT code (154 atoms): 320 s on 60 vCPUs (Intel Xeon).", "r²SCAN single point in our DFT code, 2 runs (90 to 147 atoms): 128 to 202 s each on 16 vCPUs (AMD EPYC)."]}